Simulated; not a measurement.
{"formula": "LaMgAl4", "space_group": "P6/mmm", "property": "orbital make-up of the electronic states", "method": {"name": "r²SCAN, with Löwdin's projections of the states", "program": "our DFT code", "known_error": "In our tests on 61 crystals, our DFT code and VASP agreed within 0.05 eV on a centre and 1 point on a share nine times in ten, but another choice of orbitals often changes a share by 10 to 60% of itself, and typically moves a centre by 0.1 eV, or by 0.3 for an early metal's d and 0.7 for a metal's p."}, "notes": ["Our DFT code projects the states on free atoms' orbitals, made orthogonal by Löwdin's method, and our own script averages over energy, so counts and shares are approximate.", "A shell's centre is the mean energy of the middle 80% of its filled states, over all its element's atoms, and its marks are the means around their 10% and 90% points. Its count includes its share of the bonds, so a formally empty shell has one too.", "Energies are from the Fermi level, and states are counted down to −12 eV, or −17 for La 5d and Al 3p. A shell may have gaps between its marks, so its centre is a mean and needn't be a level. Weight in a distant band can pull a mark far out, and the centre too.", "Densities of states are of both spins, and are converged to about 5%, except beside narrow peaks and in dips. Those at the Fermi level are averaged over about 0.1 eV, so beside a steep edge they take in its tail.", "The rest of the states lies in shells that aren't named, such as most elements' outer s, or in no orbital, as between the atoms. Most metals' empty p shells aren't projected on, so their neighbours' counts and shares take in part of that weight.", "The d shell of La is wide enough to take in part of the neighbours' states, so its weight in the filled states and at the Fermi level can be too high.", "The f shell of La is empty in the free atom, so its count is mixed in from other states, and its weight in the filled states and at the Fermi level depends much on the projection."], "structure": {"cell": {"a": 4.601, "c": 6.967}, "sites": [["La", "1a", 0, 0, 0], ["Mg", "1b", 0, 0, 0.5], ["Al", "4h", "1/3", "2/3", 0.2945]], "relaxed_in": "r²SCAN", "starting_structure": "a calculated one from the Open Quantum Materials Database"}, "values": {"filled_shells": {"La 5d": {"electrons_per_atom": 2.5, "centre_eV": -1.93, "lower_mark_eV": -5.3, "upper_mark_eV": -0.4}, "La 4f": {"electrons_per_atom": 0.1, "centre_eV": -1.4, "lower_mark_eV": -4.0, "upper_mark_eV": -0.2}, "Al 3p": {"electrons_per_atom": 2.3, "centre_eV": -2.92, "lower_mark_eV": -6.8, "upper_mark_eV": -0.7}}, "states_at_the_fermi_level_per_eV_per_atom": 0.39, "mean_states_per_eV_per_atom_in_ranges_from_the_fermi_level": {"−1.5 to 0 eV": 0.46, "−0.3 to 0 eV": 0.42, "0 to 0.3 eV": 0.32, "0 to 1.5 eV": 0.45}, "shares_at_the_fermi_level_percent": {"Al 3p": 47, "La 5d": 26, "La 4f": 2, "the rest": 25}, "states_at_the_fermi_level_per_eV_per_atom_of_its_element": {"La 5d": 0.61, "La 4f": 0.05, "Al 3p": 0.27}}, "ground_state": {"method": "r²SCAN", "program": "our DFT code", "energy_above_hull_meV_per_atom": 2, "magnetic_order": "none"}, "notes_on_the_results": {"notes": ["Within 1.5 eV of the Fermi level the density of states, per eV and atom and averaged over about 0.1 eV, is highest (0.67) at the lower end of that range. Within 1.5 eV of the Fermi level it is lowest (0.20) at +0.40 eV."]}, "run_times": {"this_property": ["Our DFT code, r²SCAN single point with density of states (6 atoms, 405 k-points, 2,890-point k-mesh for the density of states): 15 s on 4 vCPUs (AMD EPYC)."]}}